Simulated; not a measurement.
{"formula": "Zr2Cu2Ga", "space_group": "P4/mbm", "property": "Bader charges", "method": {"name": "r²SCAN, with Bader's analysis of the density", "program": "our DFT code", "known_error": "In our tests on over 100 crystals, our DFT code's and VASP's mean charges of an element differed by 0.01 e in the median, and by about 0.3 e at most, in perchlorates, where our DFT code's match a calculation with all the electrons."}, "notes": ["A Bader charge is not an oxidation state: in a salt it's usually smaller, and in an alloy it also counts how the atoms share the space.", "Our own script averages the atoms' charges, and gives any maximum of the density on a bond between two like atoms of a non-metal or metalloid to those atoms.", "Electrons between the atoms, as in an electride, count as an atom's unless the density has a maximum there."], "values": {"mean_charges_e": {"Zr": 1.46, "Cu": -1.14, "Ga": -0.64}, "mean_basin_volumes_Å3": {"Zr": 15.1, "Cu": 17.1, "Ga": 19.9}}, "structure": {"cell": {"a": 6.583, "c": 3.895}, "sites": [["Zr", "4g", 0.1706, 0.6706, 0], ["Cu", "4h", 0.3697, 0.8697, 0.5], ["Ga", "2b", 0, 0, 0.5]], "relaxed_in": "r²SCAN", "starting_structure": "a calculated one from the Alexandria database"}, "ground_state": {"method": "r²SCAN", "program": "our DFT code", "energy_above_hull_meV_per_atom": 63, "magnetic_order": "none"}, "run_times": {"this_property": ["Our DFT code, r²SCAN single point with Bader charges (10 atoms, 512 k-points): 31 s on 4 vCPUs (AMD EPYC)."]}}